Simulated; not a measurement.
{"formula": "AgMn4O8", "space_group": "I4/m", "property": "relaxed structure and formation energy", "method": {"name": "r²SCAN+U (U = 1.7 eV on Mn)", "program": "dft", "known_error": "On oxides and halides with a U in our tests, it missed measured formation enthalpies by 0.03 eV per atom and volumes by 1% on average. Its competing phases and elements may have used any of our builds. Put on one zero, their energies agreed within 0.13 meV per atom in nine of ten, but about one magnetic run in fifty ended in another state."}, "notes": ["A learned potential took the relaxation's first steps, and DFT finished it. No distortion of lower symmetry was looked for, except any that an order of spins or orbitals brings, so the crystal may be unstable against one.", "The hull is built from a list of measured and predicted phases of these elements, in the same method. Most of those were relaxed by a learned potential and then loosely by DFT, which in a few left the potential's cell as it was.", "The energies of the metals with a U, and of O₂, F₂ and Cl₂, each have a shift that is fitted to measured formation enthalpies.", "The states at the Fermi level are averaged over about 0.1 eV.", "A label such as O1 counts that element's sites, in the structure's order.", "The formation energy is relative to fcc Ag, Mn's fitted energy and O₂'s fitted energy.", "Our list of phases has no other structure of this formula, so none was compared.", "r²SCAN+U can choose the wrong magnetic order, or give one to a crystal that really has none."], "caution": "Some of these results are doubtful; see the notes after them.", "values": {"formation_energy_eV_per_atom": -1.712, "energy_above_hull_meV_per_atom": 0, "band_gap_eV": 0.0, "states_at_fermi_level_per_eV_per_atom": 0.34, "unenhanced_sommerfeld_coefficient_mJ_per_K2_per_mol_of_atoms": 0.79, "density_g_per_cm3": 5.47, "volume_Å3_per_atom": 10.63, "magnetic_order": "ferromagnetic", "kind_of_order_is_decided_in_this_method": true, "net_moment_μB_per_formula_unit": 13.0, "dimensions_of_bonding": 3, "is_polar": false, "nearest_neighbours_Å": {"Mn–O": 1.88, "Ag–O": 2.43}, "neighbours": {"Ag": "4 O at 2.43 Å and 2 Ag at 2.93 Å [AgO₄ square]", "Mn": "6 O (1 at 1.88, 2 at 1.90 and 3 at 1.96 Å) [MnO₆ octahedron, angles 81 to 101°]", "O1": "3 Mn at 1.96 Å and 1 Ag at 2.43 Å", "O2": "3 Mn (1 at 1.88 and 2 at 1.90 Å)"}, "shortest_distances_of_other_pairs_Å": {"Mn–Mn": 2.93, "Ag–Mn": 3.79}, "lowest_mixture_of_other_formulas": [{"formula": "MnO2", "space_group": "P4_2/mnm", "share_of_atoms": 0.692, "formation_energy_eV_per_atom": -1.836, "structure_is_from": "the Materials Project"}, {"formula": "AgMnO2", "space_group": "C2/m", "share_of_atoms": 0.308, "formation_energy_eV_per_atom": -1.402, "structure_is_from": "the Materials Project"}], "energy_above_that_mixture_meV_per_atom": -10}, "structure": {"cell": {"a": 9.719, "c": 2.928}, "sites": [["Ag", "2a", 0, 0, 0], ["Mn", "8h", 0.1681, 0.3514, 0], ["O", "8h", 0.1519, 0.802, 0], ["O", "8h", 0.1635, 0.5449, 0]], "relaxed_in": "r²SCAN+U (U = 1.7 eV on Mn)", "before_relaxation": {"source": "a calculated one from the Open Quantum Materials Database", "space_group": "I4/m", "cell": {"a": 9.717, "c": 2.945}, "sites": [["Ag", "2a", 0, 0, 0], ["Mn", "8h", 0.1686, 0.3515, 0], ["O", "8h", 0.15, 0.8045, 0], ["O", "8h", 0.1652, 0.5454, 0]]}}, "notes_on_the_results": {"notes": ["Through its 4 O, Ag shares corners with 12 Mn. Through its 6 O, Mn shares edges with 4 Mn, and corners with 3 Ag and 4 Mn (Mn–O–Mn 129°).", "The relaxed crystal is itself among the listed phases, one from OQMD.", "Occupations of the d shells' natural orbitals, out of 1 for each spin, with U = 1.7 eV on Mn: Mn, majority 0.99 × 3, 0.59, 0.58 and minority 0.27 × 2, 0.11, 0.10, 0.08.", "The electrons with a U may settle in several states, and this is the lowest that a search found in this cell.", "The crystal comes out as a metal with its U, which suits insulators: a U favours moments, and an order of charges or orbitals that would open a gap can be missed."]}, "run_times": {"relaxation_and_ground_state": ["The learned potential PET-OMat, first guess at the structure, which DFT may not use (13 atoms): 8 s on 4 vCPUs (AMD EPYC).", "r²SCAN+U single point, 15 runs (spin-polarised): from 4 s (13 atoms, 40 k-points, light settings) to 3.0 min (52 atoms, 48 k-points, light settings) on 4 vCPUs, summing to 6.5 min.", "r²SCAN+U single point, 5 runs (spin-polarised): from 12 s (13 atoms, 625 k-points) to 2.1 min (52 atoms, 192 k-points) on 16 vCPUs (AMD EPYC), summing to 3.3 min.", "r²SCAN+U single point (26 atoms, 96 k-points, spin-polarised, light settings): 4 s on one H100 GPU.", "r²SCAN+U search for the lowest filling of the orbitals, 2 runs (13 atoms, 24 k-points, spin-polarised, light settings): 6 to 17 s each on 4 vCPUs.", "r²SCAN+U relaxation, 2 runs (spin-polarised): 17 s (13 atoms, 324 k-points, 5 steps) and 6.1 min (52 atoms, 80 k-points, 13 steps) on 16 vCPUs (AMD EPYC).", "r²SCAN+U single point, 2 runs (13 atoms, 192 k-points, light settings): 9 s and 18 s (spin-polarised) on 4 vCPUs (AMD EPYC).", "r²SCAN+U single point, 8 runs (spin-polarised): from 9 s (26 atoms, 96 k-points, light settings) to 60 s (26 atoms, 384 k-points) on 16 vCPUs (AMD EPYC), summing to 3.4 min.", "r²SCAN+U relaxation, 2 runs (spin-polarised): 51 s (13 atoms, 324 k-points, 7 steps) and 53 s (26 atoms, 144 k-points, 8 steps) on 16 vCPUs (AMD EPYC).", "r²SCAN+U single point with band energies, 2 runs (13 atoms, 768 k-points, spin-polarised): 10 s (bands at 13 k-points) and 16 s (bands at 214 k-points) on 16 vCPUs (AMD EPYC).", "Together these used 4.6 vCPU-hours and 4 s of an H100."]}}